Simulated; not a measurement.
{"formula": "EuCuO2", "space_group": "R-3m", "property": "relaxed structure and formation energy", "method": {"name": "r²SCAN", "program": "dft", "known_error": "On oxides and halides in our tests, it missed measured formation enthalpies by 0.07 eV per atom and volumes by 1% on average. Its competing phases and elements may have used any of our builds. Put on one zero, their energies agreed within 0.13 meV per atom in nine of ten, but about one magnetic run in fifty ended in another state."}, "notes": ["A learned potential took the relaxation's first steps, and DFT finished it. No distortion of lower symmetry was looked for, except any that an order of spins or orbitals brings, so the crystal may be unstable against one.", "The hull is built from a list of measured and predicted phases of these elements, in the same method. Most of those were relaxed by a learned potential and then loosely by DFT, which in a few left the potential's cell as it was.", "In our tests the cohesive energies of 22 transition metals missed by 0.4 eV per atom on average, and a compound carries its elements' errors in proportion.", "The formation energy is relative to distorted bcc Eu (antiferromagnetic in r²SCAN), fcc Cu and O₂ molecules.", "r²SCAN can make the volume of a compound of divalent Eu 5% too small. It also binds trivalent Eu too weakly, by about 0.6 eV for each Eu atom beyond its usual error, in our test against measurement. r²SCAN binds monovalent Cu in oxides too weakly against divalent Cu and the metal, by about 0.1 eV for each Cu atom in our test against measurement. So it makes Cu₂O unstable against CuO and Cu, though the real one is stable.", "r²SCAN can choose the wrong magnetic order in a metal."], "caution": "Some of these results are doubtful; see the notes after them.", "values": {"formation_energy_eV_per_atom": -2.171, "energy_above_hull_meV_per_atom": 0, "cohesive_energy_eV_per_atom": 5.11, "band_gap_eV": 0.0, "states_at_fermi_level_per_eV_per_atom": 0.29, "unenhanced_sommerfeld_coefficient_mJ_per_K2_per_mol_of_atoms": 0.69, "density_g_per_cm3": 6.28, "volume_Å3_per_atom": 16.37, "magnetic_order": "ferromagnetic", "kind_of_order_is_decided_in_this_method": false, "net_moment_μB_per_formula_unit": 6.0, "dimensions_of_bonding": 3, "is_polar": false, "nearest_neighbours_Å": {"Cu–O": 1.79, "Eu–O": 2.35}, "neighbours": {"Eu": "6 O at 2.35 Å [EuO₆ octahedron, angles 78 to 102°]", "Cu": "2 O at 1.79 Å (180° apart)", "O": "1 Cu at 1.79 Å and 3 Eu at 2.35 Å"}, "shortest_distances_of_other_pairs_Å": {"Eu–Cu": 3.52, "Eu–Eu": 3.67, "Cu–Cu": 3.67}, "lowest_mixture_of_other_formulas": [{"formula": "Eu2CuO4", "space_group": "I4/mmm", "share_of_atoms": 0.875, "formation_energy_eV_per_atom": -2.476, "structure_is_from": "the Materials Project"}, {"formula": "Cu", "share_of_atoms": 0.125}], "energy_above_that_mixture_meV_per_atom": -5}, "measured": ["Measured at an unlisted temperature: a = 3.630 Å and c = 17.070 Å (Haas and Kordes, Zeitschrift für Kristallographie 129, 259, 1969; COD 9008173). The relaxed volume is 0.8% larger. In the measured cell, the relaxed fractional coordinates put every atom within 0.04 Å of its measured place. One Cu atom's 2 nearest O in the measured crystal lie at a mean of 1.84 Å, and in the relaxed one the same atoms lie at a mean of 1.79 Å. Either the calculation or the measurement may be at fault, since published coordinates are often much less sure than the cell.", "Measured: volume 16.23 Å³/atom (diffraction)."], "structure": {"cell": {"a": 3.667, "c": 16.865}, "sites": [["Eu", "3a", 0, 0, 0], ["Cu", "3b", 0, 0, 0.5], ["O", "6c", 0, 0, 0.394]], "relaxed_in": "r²SCAN", "before_relaxation": {"source": "a measured one from the Crystallography Open Database", "space_group": "R-3m", "cell": {"a": 3.63, "c": 17.07}, "sites": [["Eu", "3a", 0, 0, 0], ["Cu", "3b", 0, 0, 0.5], ["O", "6c", 0, 0, 0.392]]}}, "notes_on_the_results": {"notes": ["The states at the Fermi level are averaged over about 0.1 eV. Its bands overlap so little that this average may be what gives it most of them, so they and the Sommerfeld coefficient are only rough.", "Through its 6 O, Eu shares edges with 6 Eu. That count leaves out Cu.", "Another structure of this formula, one built by analogy in space group P6_3/mmc, lies 1 meV per atom below the crystal, which counts as a tie, and has nearly the same volume.", "The relaxed crystal is itself among the listed phases, one from the Materials Project, and the Materials Project or the COD lists a sample in its space group.", "Its Eu has a moment of about 6 μB, which marks it as trivalent, or nearly so. The real trivalent ion has no moment in its ground state, since its orbital moment, which is left out here, cancels its spin. r²SCAN also puts its one empty majority-spin 4f level at or just above the Fermi level, which closes any real gap or makes it far too narrow.", "The magnetic order is undecided, since the lowest states are too close to rank with confidence.", "It has no gap, as the valence and conduction bands overlap, by at least 0.20 eV. r²SCAN puts europium's filled 4f states too high, which often closes a gap, and then makes its magnetic order unreliable. In that functional the crystal's electrons nearly fill whole bands, so the real one may well be a semiconductor."]}, "run_times": {"relaxation_and_ground_state": ["r²SCAN single point, 9 runs (spin-polarised): from 7 s (4 atoms, 196 k-points) to 19 s (8 atoms, 256 k-points, light settings) on 4 vCPUs (AMD EPYC), summing to 1.7 min.", "r²SCAN single point, 6 runs (spin-polarised): from 10 s (16 atoms, 128 k-points, light settings) to 88 s (16 atoms, 1,000 k-points) on 16 vCPUs (AMD EPYC), summing to 2.6 min.", "r²SCAN relaxation (4 atoms, 700 k-points, spin-polarised, 5 steps): 15 s on 4 vCPUs (AMD EPYC).", "r²SCAN relaxation (4 atoms, 4,000 k-points, spin-polarised, 3 steps): 18 s on 16 vCPUs (AMD EPYC).", "r²SCAN single point with band energies, 5 runs (4 atoms, 4,000 k-points, spin-polarised): from 13 s (bands at 8 k-points) to 17 s (bands at 396 k-points) on 16 vCPUs (AMD EPYC), summing to 74 s.", "Together these used 74 vCPU-minutes."]}}